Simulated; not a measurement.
{"formula": "GaAs", "space_group": "F-43m", "property": "a dopant's or impurity's charge states, levels and formation energy", "of": {"defect": "Co on Ga's site"}, "series": ["Guests on Ga's site in GaAs (F-43m)", "Co on Ga's site in different crystals"], "results": {"r²SCAN": {"method": {"name": "r²SCAN supercell at one k-point, searched from several starting structures in PBEsol, corrected for its size, and set against HSE06's band edges, with the energies of the states that are stable or nearly so from a larger supercell of 128 atoms at four k-points", "program": "VASP 6.6.1 for the supercells and the alignment of the band edges, and our DFT code for the host's permittivities, gap in HSE06 and competing phases, with our own scripts for the search, the relaxations and the size correction", "known_error": "As it's run here, against 45 measured levels of 3d metals on a site (19 in Si or Ge), this method was 0.21 eV off on average, or 17% of the gap (101% at worst), and mostly too high, where guessing mid-gap is 24% off. Any that it didn't find in the gap (8) count as at its edge. That missed our pass mark, since it often mistook the change from one guest to another. As it's run here, 30 levels of 3d metals were 0.19 eV from measured ones on average, or 22% of their mean depth, and mostly too high. Any that it didn't find in the gap (1) count as at its edge. The tests of the method as it's run here weren't blind: the calculation, and our rules for which values count, were refined after results on those cases had been seen, though nothing was fitted to them. With earlier builds and no larger supercell, a blind test passed our mark on 28 levels of Ti to Cu, nearly all in tetrahedral semiconductors, whose depths were 0.18 eV from measured ones on average (21% of the mean depth), though both in gaps of over 3.5 eV were 0.8 eV too high. Formation energies were checked only for 8 interstitial 3d metals in Si, and were 0.43 eV (16%) from measured ones on average, and mostly too low.", "formation_energies": "They are VASP's, all shifted by under 0.01 eV, which is our DFT code's difference from it on single points at a charge of −1, each with its own elements. That is because VASP's PAW files here are lighter."}, "values": {"host_band_gap_in_HSE06_eV": 1.36, "stable_charges": [0, -1], "further_charges_may_be_stable": true, "transition_levels": [{"charges": "0/-1", "above_valence_band_eV": 0.19, "below_conduction_band_eV": 1.17}], "formation_energy_with_fermi_level_at_valence_band_top_eV": {"0": 1.3, "-1": 1.49, "-2": 3.08}, "formation_energy_with_fermi_level_in_mid_gap_eV": 0.81, "growth_for_these_energies": {"favours_the_defect": "most", "chemical_potentials_from_elements_at_0_K_eV": {"Co": 0.0, "Ga": -0.48}, "in_equilibrium_with": ["elemental Co", "solid CoAs₂ from the Materials Project"]}, "unpaired_electrons": {"0": 2, "-1": 3}}, "bader_charges": {"method": "Bader's partition of r²SCAN's density in our DFT code, on VASP's structures and spins, in units of e. They are usually much smaller than formal charges.", "by_the_cell's_charge": {"0": {"guest": 0.5, "atom_that_it_replaces": 0.77, "nearest_neighbours": [{"element": "As", "count": 4, "mean_charge": -0.69, "in_the_perfect_crystal": -0.77}]}, "−1": {"guest": 0.53, "atom_that_it_replaces": 0.77, "nearest_neighbours": [{"element": "As", "count": 4, "mean_charge": -0.75, "in_the_perfect_crystal": -0.77}]}}}, "second_code": {"method": "Our DFT code repeated the stable states in r²SCAN as single points on VASP's structures and spins, with its own PAW files and its own energies of the elements. It then searched each for a lower electronic state, with the spin free and the atoms held. The structures, the band edges, any change in a larger supercell and any hydrogen-like estimate are taken from the first calculation, so those aren't checked.", "levels_above_valence_band": {"(0/−1)": {"VASP_eV": 0.19, "dft_eV": 0.18, "difference_as_percent_of_the_gap": -0.4}}, "formation_energy_from_the_elements_in_mid_gap": {"VASP_eV": 1.29, "dft_eV": 1.29, "difference_as_percent": -0.2}, "search_by_charge": {"0": "It found no state more than 0.05 eV lower.", "−1": "It found no state more than 0.05 eV lower."}}}, "HSE06": {"method": {"name": "HSE06 supercell at one k-point, with the atoms relaxed from where r²SCAN left them after a search in PBEsol, and corrected for its size, with r²SCAN's changes of energy in a larger supercell of 128 atoms at four k-points", "program": "Our DFT code, after the semilocal runs in VASP 6.6.1, with our own scripts for the search, the relaxations and the size correction", "known_error": "As it's run here, against 45 measured levels of 3d metals on a site (19 in Si or Ge), this method was 0.18 eV off on average, or 16% of the gap (101% at worst), where guessing mid-gap is 24% off. Any that it didn't find in the gap (7) count as at its edge. That missed our pass mark, since it often mistook the change from one guest to another. As it's run here, 30 levels of 3d metals were 0.18 eV from measured ones on average, or 21% of their mean depth. Any that it didn't find in the gap (5) count as at its edge. The tests of the method as it's run here weren't blind: the calculation, and our rules for which values count, were refined after results on those cases had been seen, though nothing was fitted to them."}, "values": {"host_band_gap_eV": 1.36, "stable_charges": [0, -1], "transition_levels": [{"charges": "0/-1", "above_valence_band_eV": 0.14, "below_conduction_band_eV": 1.21, "doubt": "Its hole may be widely spread, which in so small a cell makes it too deep"}]}}, "DD-RSH-CAM": {"method": {"name": "DD-RSH-CAM supercell at one k-point, with the atoms relaxed from where r²SCAN left them after a search in PBEsol, and corrected for its size, with r²SCAN's changes of energy in a larger supercell of 128 atoms at four k-points", "program": "Our DFT code, after the semilocal runs in VASP 6.6.1, with our own scripts for the search, the relaxations and the size correction", "known_error": "As it's run here, against 42 measured levels of 3d metals on a site (19 in Si or Ge), this method was 0.23 eV off on average, or 19% of the gap (89% at worst), where guessing mid-gap is 24% off. Any that it didn't find in the gap (7) count as at its edge. That missed our pass mark, since it often mistook the change from one guest to another. It gave no value for 3 more. As it's run here, 27 levels of 3d metals were 0.44 eV from measured ones on average, or 51% of their mean depth. We count that as a miss. Any that it didn't find in the gap (7) count as at its edge. It gave no value for 3 more, which may be the harder ones. The tests of the method as it's run here weren't blind: the calculation, and our rules for which values count, were refined after results on those cases had been seen, though nothing was fitted to them."}, "values": {"host_band_gap_eV": 1.57, "stable_charges": [0, -1], "transition_levels": [{"charges": "0/-1", "above_valence_band_eV": 0.17, "below_conduction_band_eV": 1.4, "doubt": "Its hole may be widely spread, which in so small a cell makes it too deep"}]}}}, "agreement": "The functionals r²SCAN, HSE06 and DD-RSH-CAM agree that this defect can turn negative (an acceptor level), and that it is stable at a charge of 0 and −1. A level counts here however deep it is, and needn't dope the crystal. Further charges may be stable in r²SCAN. The one level that can be compared is (0/−1): r²SCAN, HSE06 and DD-RSH-CAM put it 14%, 10% and 11% of the way up their gaps, and differ by 4% of the gap. These results aren't independent: the hybrids start from r²SCAN's structures and spins, or from each other's, and try no other charge, and r²SCAN takes HSE06's band edges.", "formation_energy_from_the_elements_in_mid_gap": {"about": "The guest comes from its element at 0 K, and any atom that it replaces returns to its own, so no compound limits their chemical potentials. The Fermi level is in the middle of HSE06's gap, and each method has its own lowest charge there. The elements have r²SCAN's structures and magnetic orders in each method, but for weak moments and moves worth under 0.05 eV, and any change that r²SCAN found in a larger supercell is added in each. Unless it's noted otherwise, the r²SCAN and rev-vdW-DF2 values are VASP's, shifted by our DFT code's difference from it on single points in r²SCAN. The HSE06 value comes from the same code and supercells as its levels, with no dispersion forces. The rev-vdW-DF2 value comes from single points in VASP on r²SCAN's structures and spins, at each charge within 0.5 eV of the lowest in r²SCAN. HSE06's and rev-vdW-DF2's formation energies haven't been checked against measurements. HSE06's value rests on elemental Co, and a hybrid is poorly suited to a magnetic metal.", "r²SCAN": {"program": "VASP, shifted towards our DFT code", "charge": -1, "energy_eV": 1.29}, "HSE06": {"program": "our DFT code", "charge": -1, "energy_eV": 0.63, "by_charge_with_fermi_level_at_valence_band_top_eV": {"0": 1.17, "−1": 1.31}}, "rev-vdW-DF2": {"program": "VASP, shifted towards our DFT code", "charge": -1, "energy_eV": 1.55}, "agreement": {"on_the_sign": "they agree", "spread_eV": 0.92, "spread_as_percent_of_the_mean_size": 80}}, "explaining_quantities": {"about": "These are for the first supercell, and the charges that came out stable, except those whose energy is only an estimate. Each functional relaxes from the last one's structure, and stops once it's predicted to gain under 8 meV more (16 in r²SCAN, after its first step), so distances may be a few hundredths of an Å off its own minimum, or still the last one's. One k-point can split bonds that should be equal, by as much as 6% for a soft centre in a narrow gap, and so a splitting of that size doesn't show a real distortion. A guest's move off its site may be false too. Orbitals are Kohn–Sham ones at the supercell's one k-point, which misses the band edges, and count from that functional's own valence-band top with no correction for the cell's charge, so they aren't transition levels. The nearest atoms needn't all be bonded.", "host_band_edges_on_r²SCAN's_structure_with_the_mean_potentials_aligned": {"r²SCAN": {"valence_band_top_eV": 0.0, "conduction_band_bottom_eV": 0.93}, "HSE06": {"valence_band_top_eV": -0.17, "conduction_band_bottom_eV": 1.19}}, "host_static_permittivity_in_r²SCAN_principal_values": [13.6, 13.6, 13.6], "r²SCAN": {"moments_and_shares": "within VASP's atomic spheres", "nearest_atoms_of_the_replaced_atom_Å": {"As": [2.45, 2.45, 2.45, 2.45]}, "by_charge": {"0": {"nearest_atoms_Å": {"As": [2.35, 2.35, 2.35, 2.35]}, "guest_off_its_site_Å": 0.05, "largest_move_of_a_host_atom_Å": 0.14, "the_cell's_moment_μB": 2, "moment_on_the_guest_μB": 1.98, "highest_filled_orbital": {"eV": -0.22, "percent_on_the_guest": 11}, "lowest_empty_orbital": {"eV": 0.25, "percent_on_the_guest": 16}}, "-1": {"nearest_atoms_Å": {"As": [2.37, 2.37, 2.37, 2.38]}, "guest_off_its_site_Å": 0.05, "largest_move_of_a_host_atom_Å": 0.11, "the_cell's_moment_μB": 3, "moment_on_the_guest_μB": 2.2, "highest_filled_orbital": {"eV": 0.16, "percent_on_the_guest": 14}, "lowest_empty_orbital": {"eV": 1.25, "percent_on_the_guest": 69}}}}, "HSE06": {"moments_and_shares": "Hirshfeld's and Voronoi's, in our DFT code", "nearest_atoms_of_the_replaced_atom_Å": {"As": [2.45, 2.45, 2.45, 2.45]}, "by_charge": {"0": {"nearest_atoms_Å": {"As": [2.4, 2.4, 2.41, 2.41]}, "guest_off_its_site_Å": 0.04, "largest_move_of_a_host_atom_Å": 0.08, "the_cell's_moment_μB": 2, "moment_on_the_guest_μB": 2.41, "highest_filled_orbital": {"eV": -0.25, "percent_on_the_guest": 3}, "lowest_empty_orbital": {"eV": 0.3, "percent_on_the_guest": 6}}, "-1": {"nearest_atoms_Å": {"As": [2.41, 2.41, 2.41, 2.41]}, "guest_off_its_site_Å": 0.04, "largest_move_of_a_host_atom_Å": 0.07, "the_cell's_moment_μB": 3, "moment_on_the_guest_μB": 2.5, "highest_filled_orbital": {"eV": -0.01, "percent_on_the_guest": 5}, "lowest_empty_orbital": {"eV": 2.09, "percent_on_the_guest": 40}}}}, "DD-RSH-CAM": {"moments_and_shares": "Hirshfeld's and Voronoi's, in our DFT code", "nearest_atoms_of_the_replaced_atom_Å": {"As": [2.45, 2.45, 2.45, 2.45]}, "by_charge": {"0": {"nearest_atoms_Å": {"As": [2.45, 2.45, 2.46, 2.47]}, "guest_off_its_site_Å": 0.04, "largest_move_of_a_host_atom_Å": 0.04, "the_cell's_moment_μB": 2, "moment_on_the_guest_μB": 2.75, "highest_filled_orbital": {"eV": -0.18, "percent_on_the_guest": 2}, "lowest_empty_orbital": {"eV": 0.37, "percent_on_the_guest": 4}}, "-1": {"nearest_atoms_Å": {"As": [2.46, 2.46, 2.46, 2.46]}, "guest_off_its_site_Å": 0.04, "largest_move_of_a_host_atom_Å": 0.04, "the_cell's_moment_μB": 3, "moment_on_the_guest_μB": 2.79, "highest_filled_orbital": {"eV": -0.02, "percent_on_the_guest": 3}, "lowest_empty_orbital": {"eV": 2.41, "percent_on_the_guest": 2}}}}}, "structure": {"host": {"relaxed_in": "r²SCAN", "relaxed_by": "our DFT code", "cell": {"a": 5.668}, "sites": [["Ga", "4a", 0, 0, 0], ["As", "4c", 0.25, 0.25, 0.25]], "starting_structure": "a measured one from the Crystallography Open Database"}, "defect_in_r²SCAN": {"supercell_vectors_Å": [[-8.502, 0.0, 8.502], [0.0, 8.502, 8.502], [-8.502, 8.502, 0.0]], "the_16_nearest_atoms_from_the_guest_by_charge_Å": {"0": [["As", 1.34, 1.39, 1.34], ["As", 1.36, -1.35, -1.37], ["As", -1.35, 1.39, -1.35], ["As", -1.37, -1.35, 1.36], ["Ga", 2.82, -2.77, -0.01], ["Ga", -0.01, -2.77, 2.82], ["Ga", -2.83, -2.77, -0.01], ["Ga", -0.01, -2.77, -2.83], ["Ga", 2.81, 0.09, 2.81], ["Ga", -2.82, 0.07, 2.81], ["Ga", 2.81, 0.07, -2.82], ["Ga", -2.82, 0.09, -2.82], ["Ga", 2.81, 2.88, 0.01], ["Ga", 0.02, 2.88, 2.81], ["Ga", -2.82, 2.87, -0.03], ["Ga", -0.03, 2.88, -2.82]], "-1": [["As", 1.38, -1.33, -1.39], ["As", -1.39, -1.33, 1.38], ["As", 1.35, 1.41, 1.35], ["As", -1.36, 1.4, -1.36], ["Ga", 2.82, -2.77, -0.03], ["Ga", -0.03, -2.77, 2.82], ["Ga", 0.02, -2.77, -2.83], ["Ga", -2.83, -2.77, 0.02], ["Ga", 2.81, 0.08, 2.81], ["Ga", -2.82, 0.08, -2.81], ["Ga", 2.82, 0.03, -2.83], ["Ga", -2.83, 0.03, 2.82], ["Ga", 0.02, 2.86, 2.81], ["Ga", 2.81, 2.86, 0.01], ["Ga", -2.82, 2.86, -0.02], ["Ga", -0.03, 2.86, -2.81]]}}}, "notes": {"on all the methods": ["Charges from +2 to −4 were calculated, in a supercell of 54 atoms whose images lie 12.0 Å apart. There, at one mean-value k-point, away from Γ, VASP relaxed 51 defect structures with PBEsol, and then, with r²SCAN, the best at each charge that the defect held. A relaxation stops, often at its first step in the second functional, once it is predicted to gain under 4 meV more in the first or 8 meV in the second (16 after its first step), and that gain is counted. One that runs out of steps may have up to 50 meV left. The size correction (after Kumagai and Oba) uses a static permittivity of 13.6. Of the structures in PBEsol, 16 began from random distortions, at charges of +1, 0, −1 and −2. Where PBEsol left other forms near the best there, the lowest few were relaxed in r²SCAN too. That stage found no clearly lower state that is counted.", "An electron that might trap itself beside it wasn't sought.", "Only the nearest neighbours are listed, so longer bonds may be left out.", "Every value leaves out spin–orbit coupling, which in r²SCAN narrows the host's gap by 0.11 eV (11%).", "The host was relaxed with its symmetry kept. On a coarser k-mesh that both codes took, VASP's gap with the supercell's PAW files differs from our DFT code's in HSE06 by −0.016 eV (−1.2%), and in DD-RSH-CAM by −0.075 eV (−4.7%). The conduction-band bottom is set by our DFT code's gap, so depths below it from VASP's cells would change by as much against VASP's own.", "DD-RSH-CAM's share of exact exchange comes from the electronic permittivity in r²SCAN, and wasn't made self-consistent. Fitted to the screening in the random-phase approximation on r²SCAN's bands, its inverse range is 1.20 Å⁻¹.", "The search can still miss a lower structure. In 91 settled defects of a random sample, twelve further random starting structures at each charge that they held lowered the least energy at some Fermi level by over 0.1 eV in 11, in r²SCAN's first supercell. The median of those falls was 0.4 eV (17% of the gap), and the largest 1.9 eV. Counting unstable charges too, 27 of 424 states fell by over 0.1 eV. This record's values include no such further random structures.", "To scale any error here, 0.1 eV is 7.4% of this crystal's gap in HSE06. The tests and other runs of ours that the methods' notes cite mostly used earlier builds of the programs."], "on r²SCAN": ["Aligned by the mean electrostatic potential, HSE06's valence-band top lies 0.17 eV below r²SCAN's, and its conduction-band bottom 0.25 eV above r²SCAN's, whose gap is 0.93 eV with the supercell's settings. Unless it is said below, a deep level stays put while those edges move, so its depth changes by that edge's shift.", "With r²SCAN, VASP also relaxed the states that are stable or nearly so in a larger supercell, of 128 atoms whose images lie 16.0 Å apart, and corrected them likewise. That changed their energies by −0.01 eV at +1, +0.10 eV at 0, +0.01 eV at −1 and +0.12 eV at −2. In that cell they and the perfect crystal were last relaxed with four k-points in place of one, which by itself changed their energies by up to 0.08 eV, except that a state with a trapped or a widely spread carrier kept one, and takes that change from a state without it. The results include those changes, while the structures and the relaxation that follows a capture are the first cell's. Any other charge takes the change of the nearest one that was repeated. Counting from the valence-band top, the first cell alone gave (0/−1) at 0.27 eV.", "At a charge of 0 the hole has a wide orbital made of the band's own states, so that hole's energy is counted from the valence-band top, and moves with it from r²SCAN to HSE06.", "At a charge of 0, with two unpaired electrons and 86% of the atoms' spin on one Co, it has 4 As at 2.35 Å, where Ga had 4 As at 2.45 Å. At a charge of −1, with three unpaired electrons and 85% of the atoms' spin on one Co, it has 4 As at 2.37 Å, where Ga had 4 As at 2.45 Å.", "The following capture's numbers are only for information, and aren't settled, since a carrier has a wide orbital, which so small a cell confines. At a charge of 0 the defect can capture an electron from the conduction-band bottom, which frees 1.17 eV. The atoms then move, by 1.0 amu^½ Å in mass-weighted distance, and give 0.10 eV to phonons, so the emission peaks at 1.07 eV. Of that relaxation, 0.03 eV is the correction for the cell's size, mostly for the ions' polarisation beyond it. The motion and its forces are only those within the cell. They relax too little within the cell for the phonons' energy to be told from noise, but by a classical estimate the band is 0.17 eV wide at half its height at 300 K. As it came, that energy is 27 meV, for a Huang–Rhys factor of 3.8, which is only for information. The two states' parabolas cross 2.7 eV up, which is the classical barrier to capture without light. Any error in HSE06's gap passes into these energies.", "Where Co has a partly filled d or f shell, its levels are less sure, since r²SCAN misplaces such a shell. At a charge of +2 a state with two unpaired electrons lay lowest in PBEsol, but had some of its charge in a band. So the one that was kept, with no unpaired electrons, may be an excited state, and that charge more stable than it seems.", "These numbers aren't settled, and are only for information. With the Fermi level at the valence-band top, the formation energy came out at 2.20 eV at a charge of +2.", "With the Fermi level at the valence-band top, the formation energy is 1.35 eV at a charge of +1, 5.54 eV at −3 and 8.25 eV at −4. By these runs those charges are never stable, and in a larger cell the defect may not keep them.", "The chemical potentials rest on energies at 0 K in r²SCAN, by our DFT code, of the elements, the host and any competing phases, each relaxed within its symmetry and searched for lower magnetic states in small cells. Those phases were picked from lists of known and predicted crystals by earlier calculations and learned potentials' estimates, so one may have been missed. Unmeasured cells that seem to be only the host with a little of the guest weren't counted."], "on HSE06": ["Our DFT code then relaxed the perfect cell and nine of the defect's structures in HSE06, on the same lattice. The perfect cell's atoms hardly moved. The valence-band top is the perfect cell's highest level, moved by HSE06's step from its k-point to the true top, and the gap of 1.4 eV is HSE06's by our DFT code.", "A carrier is widely spread in the hybrid. In so small a cell such a hole's exchange with itself and the size correction tend to make its level too deep, and it may really be shallow.", "At each structure's end our DFT code searched for a lower electronic state, with the net spin free. The atoms were held in that search, so it can miss a state that is lower only once they have moved. At a charge of +2 it found a state 0.59 eV lower, with a net moment of 2.0 μB, which isn't counted, since a carrier is in a band or a wide orbital there, which gains too much by exchange with itself in so small a cell. At a charge of +1 it found a state 0.06 eV lower, with a net moment of 3.0 μB, which isn't counted, since a carrier is in a band or a wide orbital there, which gains too much by exchange with itself in so small a cell. At a charge of −4 it found a state 0.05 eV lower, with a net moment of 2.0 μB, which isn't counted, since a carrier is in a band or a wide orbital there, which gains too much by exchange with itself in so small a cell.", "With r²SCAN, VASP also relaxed the states that are stable or nearly so in a larger supercell, of 128 atoms whose images lie 16.0 Å apart, and corrected them likewise. That changed their energies by −0.01 eV at +1, +0.10 eV at 0, +0.01 eV at −1 and +0.12 eV at −2. In that cell they and the perfect crystal were last relaxed with four k-points in place of one, which by itself changed their energies by up to 0.08 eV, except that a state with a trapped or a widely spread carrier kept one, and takes that change from a state without it. HSE06 wasn't run in that cell, and its energies at those charges are given the same changes. Any other charge takes the change of the nearest one that was repeated.", "As the Fermi level rises through the gap, the defect's charge goes from 0 to −1. (0/−1) lies 0.14 eV above the valence-band top and 1.21 eV below the conduction-band bottom. No positive state was found to be stable in the gap (though the crossing (+1/0) lies only 0.25 eV inside the valence band).", "Counting from the valence-band top, the study from r²SCAN's energies, in the same gap, has (0/−1) at 0.19 eV.", "At a charge of 0, with two unpaired electrons and 80% of the atoms' spin on one Co, it has 4 As at 2.40 Å, where Ga had 4 As at 2.45 Å. At a charge of −1, with three unpaired electrons and 83% of the atoms' spin on one Co, it has 4 As at 2.41 Å, where Ga had 4 As at 2.45 Å.", "In HSE06 some of the charge is in a band at a charge of −3, so that state is left out.", "The defect's own relaxation in HSE06 gained 0.01 eV at +2, 0.14 eV at +1, 0.08 eV at 0, 0.04 eV at −1, 0.04 eV at −2 and 0.01 eV at −4. At a charge of 0 a carrier has a wide orbital, which in so small a cell gains up to 0.11 eV too much by exchange with itself, so it may be bound that much less.", "Where Co has a partly filled d or f shell, its levels are less sure, since its starting structures and spins come from semilocal functionals, and a hybrid too can misplace such a shell."], "on DD-RSH-CAM": ["Our DFT code then relaxed the perfect cell and nine of the defect's structures in DD-RSH-CAM, on the same lattice. The perfect cell's atoms hardly moved. The valence-band top is the perfect cell's highest level, moved by DD-RSH-CAM's step from its k-point to the true top, and the gap of 1.6 eV is DD-RSH-CAM's by our DFT code. DD-RSH-CAM's share of exact exchange falls from 100% at short range to 9% at long range, which is the inverse of the crystal's electronic permittivity, and is half way between at 0.4 Å.", "A carrier is widely spread in the hybrid. In so small a cell such a hole's exchange with itself and the size correction tend to make its level too deep, and it may really be shallow.", "At each structure's end our DFT code searched for a lower electronic state, with the net spin free. The atoms were held in that search, so it can miss a state that is lower only once they have moved. At a charge of +1 it found a state 0.17 eV lower, with a net moment of 3.0 μB, which isn't counted, since a carrier is in a band or a wide orbital there, which gains too much by exchange with itself in so small a cell. At a charge of −2 it found a state 0.03 eV lower, with a net moment of 2.0 μB, which isn't counted, since a carrier is in a band or a wide orbital there, which gains too much by exchange with itself in so small a cell.", "With r²SCAN, VASP also relaxed the states that are stable or nearly so in a larger supercell, of 128 atoms whose images lie 16.0 Å apart, and corrected them likewise. That changed their energies by −0.01 eV at +1, +0.10 eV at 0, +0.01 eV at −1 and +0.12 eV at −2. In that cell they and the perfect crystal were last relaxed with four k-points in place of one, which by itself changed their energies by up to 0.08 eV, except that a state with a trapped or a widely spread carrier kept one, and takes that change from a state without it. DD-RSH-CAM wasn't run in that cell, and its energies at those charges are given the same changes. Any other charge takes the change of the nearest one that was repeated.", "As the Fermi level rises through the gap, the defect's charge goes from 0 to −1. (0/−1) lies 0.17 eV above the valence-band top and 1.40 eV below the conduction-band bottom. No positive state was found to be stable in the gap (though the crossing (+1/0) lies only 0.24 eV inside the valence band).", "Counting from the valence-band top, the study from r²SCAN's energies, in HSE06's gap of 1.4 eV, has (0/−1) at 0.19 eV. That puts (0/−1) 1.17 eV below HSE06's conduction-band bottom.", "At a charge of 0, with two unpaired electrons and 78% of the atoms' spin on one Co, it has 4 As at 2.46 Å, where Ga had 4 As at 2.45 Å. At a charge of −1, with three unpaired electrons and 93% of the atoms' spin on one Co, it has 4 As at 2.46 Å, where Ga had 4 As at 2.45 Å.", "In DD-RSH-CAM some of the charge is in a band at a charge of +2, −3 and −4, so those are left out.", "The defect's own relaxation in DD-RSH-CAM gained 0.44 eV at +1, 0.25 eV at 0, 0.15 eV at −1 and 0.10 eV at −2. At a charge of 0 a carrier has a wide orbital, which in so small a cell gains up to 0.15 eV too much by exchange with itself, so it may be bound that much less.", "The following capture's numbers are only for information, and aren't settled, since a carrier has a wide orbital, which so small a cell confines. At a charge of 0 the defect can capture an electron from the conduction-band bottom, which frees 1.40 eV. The atoms then move, by 0.8 amu^½ Å in mass-weighted distance, and give 0.07 eV to phonons, so the emission peaks at 1.33 eV. Of that relaxation, 0.02 eV is the correction for the cell's size, mostly for the ions' polarisation beyond it. The motion and its forces are only those within the cell. They relax too little within the cell for the phonons' energy to be told from noise, but by a classical estimate the band is 0.14 eV wide at half its height at 300 K. As it came, that energy is 28 meV, for a Huang–Rhys factor of 2.3, which is only for information. The two states' parabolas cross 6.7 eV up, which is the classical barrier to capture without light. Any error in DD-RSH-CAM's gap passes into these energies.", "Where Co has a partly filled d or f shell, its levels are less sure, since its starting structures and spins come from semilocal functionals, and a hybrid too can misplace such a shell."]}, "run_times": ["HSE06 single point, with a search for lower states, in our DFT code (54 atoms): 215 s on 8 vCPUs (AMD EPYC).", "HSE06 relaxation, with a search for lower states, in our DFT code, 2 runs (54 atoms): 106 to 1,722 s each on 8 vCPUs (AMD EPYC).", "HSE06 band edges of the host in our DFT code (2 atoms): 6 s on 16 vCPUs (AMD EPYC).", "HSE06 relaxation, with a search for lower states, in our DFT code, 8 runs (54 atoms): 23 to 65 s each on one H200.", "DD-RSH-CAM single point, with a search for lower states, in our DFT code (54 atoms): 335 s on 8 vCPUs (AMD EPYC).", "DD-RSH-CAM relaxation, with a search for lower states, in our DFT code (54 atoms): 195 s on 8 vCPUs (AMD EPYC).", "DD-RSH-CAM band edges of the host in our DFT code (2 atoms): 8 s on 16 vCPUs (AMD EPYC).", "DD-RSH-CAM relaxation, with a search for lower states, in our DFT code, 9 runs (54 atoms): 46 to 126 s each on one H200.", "DD-RSH-CAM single point, with a search for lower states, in our DFT code (54 atoms): 34 s on one H200.", "HSE06 single point of a reference in our DFT code, 2 runs (2 to 4 atoms): 28 to 239 s each on 8 vCPUs (AMD EPYC).", "r²SCAN single point, with a search for lower states, in our DFT code, 3 runs (54 atoms): 45 to 86 s each on 8 vCPUs (AMD EPYC).", "r²SCAN single point of a reference in our DFT code, 2 runs (2 to 4 atoms): 4 to 28 s each on 8 vCPUs (AMD EPYC)."]}